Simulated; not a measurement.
{"formula": "Tl3ThNp2Te6", "space_group": "C2/m", "property": "Mössbauer parameters", "of": {"nucleus": "237Np"}, "method": {"name": "r²SCAN+rVV10", "program": "dft", "known_error": "In our tests its isomer shifts missed 6 measured ones by 6 mm/s on average, of a range of 92."}, "notes": ["The parameters are for atoms at rest. They are calculated with harder PAW data than usual. Velocities are for the γ ray of 59.54 keV. The coupling is eQVzz, for the ground level's tabulated quadrupole moment Q of +3886 mb (Stone, IAEA, INDC(NDS)-0833, 2021).", "The isomer shift is against NpAl₂, from the density at the nucleus by a straight line that is fitted to the measured shifts of 6 sites. So few sites, of which only one is in a metal, make the known error itself unsure. The one of Np(VI) was missed by 16 mm/s when it was left out of the fit. We haven't compared this nucleus's calculated couplings with measured ones.", "Spin–orbit coupling is left out, which can move the gradients at and beside Tl, Th, Np and Te. In our tests it moved some heavy elements' by next to nothing, and Bi's in Bi₂Se₃ by over half.", "The gradients are those of the magnetic state, whose order, uneven filling of the orbitals or slight distortion can give a site a gradient or an asymmetry that the structure's symmetry forbids.", "The remaining notes are on the crystal's structure and ground state.", "A partly filled 5f shell has several states in r²SCAN, and a calculation can end in one that is up to 0.1 eV per atom above the lowest, with another gap and another ranking of the magnetic orders. In our tests, r²SCAN's volumes for metals with moments on uranium, plutonium or americium ran from 6% too small to 15% too large.", "The ground state's moments on neptunium are the spins alone, without the orbital moments that spin–orbit coupling brings. The real moments on neptunium, and their order, may be quite different, and in many such metals they vanish.", "r²SCAN+rVV10 can give a metal moments that are too large, or that the real one lacks, and can choose the wrong order."], "caution": "The crystal's structure or ground state is in some doubt; see the notes after the results.", "values": {"sites": {"Np": {"isomer_shift_mm_per_s": 23, "quadrupole_coupling_mm_per_s": null}}}, "structure": {"cell": {"a": 7.738, "b": 13.396, "c": 8.583, "beta": 107.47}, "sites": [["Tl", "2a", 0, 0, 0], ["Tl", "4g", 0, 0.3323, 0], ["Th", "2d", 0, 0.5, 0.5], ["Np", "4h", 0, 0.1663, 0.5], ["Te", "4i", 0.244, 0, 0.7245], ["Te", "8j", 0.24, 0.3344, 0.7235]], "relaxed_in": "r²SCAN+rVV10", "starting_structure": "a calculated one from the Alexandria database"}, "ground_state": {"method": "r²SCAN+rVV10", "program": "dft", "energy_above_hull_meV_per_atom": 41, "magnetic_order": "antiferromagnetic", "kind_of_order_is_decided_in_this_method": false}, "notes_on_the_results": {"notes": ["At Np the calculation gives a quadrupole coupling eQVzz of +2.19 mm/s, from Vzz = +1.12 at 54° to its shortest bond (to Te) and η = 0.09 (a coarser mesh of k-points changes it by 0.33 mm/s), with Vzz in 10²¹ V/m².", "No quadrupole coupling is given as a value, since the f shell may be partly filled, and this calculation can't be relied on for which of its orbitals are filled.", "No hyperfine field is given, since at Np it usually comes mostly from the 5f electrons' orbital moment, which needs spin–orbit coupling.", "The remaining notes are on the crystal's structure and ground state.", "The magnetic order is undecided, since the lowest states are too close to rank with confidence.", "The ground state's Fermi level lies about 0.4 eV above a gap of about 0.8 eV, with 2 electrons between them for every 24 atoms. DFT can miss strong correlation in the 5f bands of neptunium, so the real states at the Fermi level may be quite different."]}, "run_times": {"this_property": ["r²SCAN+rVV10 single point with electric field gradients, 2 runs (24 atoms, spin-polarised, 800 eV cutoff): 12 min (147 k-points) and 16 min (252 k-points) on 32 vCPUs (Intel Xeon)."]}}